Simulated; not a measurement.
{"formula": "K2NiZr2F12·6H2O", "space_group": "P2_1/c", "property": "relaxed structure and formation energy", "method": {"name": "r²SCAN+U (U = 2.4 eV on Ni)", "program": "dft", "known_error": "On oxides and halides with a U in our tests, it missed measured formation enthalpies by 0.03 eV per atom and volumes by 1% on average. Its competing phases and elements may have used any of our builds. Put on one zero, their energies agreed within 0.13 meV per atom in nine of ten, but about one magnetic run in fifty ended in another state."}, "notes": ["The hull is built from a list of measured and predicted phases of these elements, in the same method. Most of those were relaxed by a learned potential and then loosely by DFT, which in a few left the potential's cell as it was.", "The energies of the metals with a U, and of O₂, F₂ and Cl₂, each have a shift that is fitted to measured formation enthalpies.", "In our tests on fluorides of Cr and Co, the method favoured the metal's higher valence by about 0.2 eV per metal atom, which bears on the energy above the hull.", "The formation energy leaves out zero-point energy, which matters with so much hydrogen.", "A label such as O1 counts that element's sites, in the structure's order.", "Our list of phases has no other structure of this formula, so none was compared.", "In our tests on five chlorides and bromides, the gap in r²SCAN with a U was up to 1.5 eV too narrow. We have tested no fluoride, whose gap may be several eV too narrow.", "r²SCAN+U can choose the wrong magnetic order, or give one to a crystal that really has none."], "caution": "Some of these results are doubtful; see the notes after them.", "structure": {"cell": {"a": 6.549, "b": 9.956, "c": 12.871, "beta": 113.65}, "sites": [["K", "4e", 0.3805, 0.2202, 0.4154], ["Ni", "2a", 0, 0, 0], ["Zr", "4e", 0.1879, 0.0147, 0.6479], ["O", "4e", 0.0841, 0.6172, 0.644], ["O", "4e", 0.1827, 0.6262, 0.4402], ["O", "4e", 0.2829, 0.1152, 0.0717], ["H", "4e", 0.0818, 0.6938, 0.3907], ["H", "4e", 0.1147, 0.5695, 0.7148], ["H", "4e", 0.1916, 0.6906, 0.66], ["H", "4e", 0.2375, 0.5734, 0.3926], ["H", "4e", 0.2672, 0.1814, 0.1242], ["H", "4e", 0.4141, 0.0613, 0.1167], ["F", "4e", 0.0324, 0.6166, 0.0054], ["F", "4e", 0.0782, 0.0328, 0.3176], ["F", "4e", 0.1568, 0.2126, 0.6901], ["F", "4e", 0.3489, 0.665, 0.1936], ["F", "4e", 0.3589, 0.0277, 0.8238], ["F", "4e", 0.4278, 0.0699, 0.6002]], "relaxed_in": "r²SCAN+U (U = 2.4 eV on Ni)", "before_relaxation": {"source": "a measured one from the Crystallography Open Database", "space_group": "P2_1/c", "cell": {"a": 6.609, "b": 10.04, "c": 12.905, "beta": 114.73}, "sites": [["K", "4e", 0.3911, 0.2163, 0.4158], ["Ni", "2a", 0, 0, 0], ["Zr", "4e", 0.1874, 0.0155, 0.6496], ["O", "4e", 0.1026, 0.6113, 0.647], ["O", "4e", 0.1795, 0.625, 0.441], ["O", "4e", 0.2806, 0.1168, 0.0675], ["H", "4e", 0.097, 0.678, 0.401], ["H", "4e", 0.119, 0.575, 0.705], ["H", "4e", 0.191, 0.671, 0.663], ["H", "4e", 0.2289, 0.584, 0.4019], ["H", "4e", 0.27, 0.169, 0.111], ["H", "4e", 0.392, 0.072, 0.103], ["F", "4e", 0.0414, 0.6131, 0.0041], ["F", "4e", 0.0745, 0.0361, 0.3194], ["F", "4e", 0.1584, 0.2105, 0.6899], ["F", "4e", 0.3459, 0.6623, 0.1959], ["F", "4e", 0.3588, 0.0282, 0.8252], ["F", "4e", 0.4241, 0.0696, 0.6031]]}}, "values": {"formation_energy_eV_per_atom": -2.316, "energy_above_hull_meV_per_atom": 0, "band_gap_eV": 5.16, "gap_is_direct": false, "least_direct_gap_eV": 5.46, "density_g_per_cm3": 2.83, "volume_Å3_per_atom": 10.98, "magnetic_order": "ferromagnetic", "kind_of_order_is_decided_in_this_method": false, "net_moment_μB_per_formula_unit": 2.0, "dimensions_of_bonding": 3, "is_polar": false, "nearest_neighbours_Å": {"O–H": 0.97, "H–F": 1.63, "Zr–F": 1.98, "Ni–O": 2.06, "K–F": 2.64}, "neighbours": {"K": "6 F (5 at 2.64 to 2.76 and 1 at 3.19 Å) and 3 O (1 at 2.86, 1 at 3.12 and 1 at 3.26 Å) [1 more F at 3.41 Å]", "Ni": "6 O (2 at 2.06, 2 at 2.07 and 2 at 2.08 Å) [NiO₆ octahedron]", "Zr": "7 F at 1.98 to 2.17 Å [ZrF₇ pentagonal bipyramid]", "O1 and O2": "2 H at 0.97 to 0.98 Å (106 to 108° apart), 1 Ni at 2.07 to 2.08 Å and 1 K at 3.12 to 3.26 Å", "O3": "2 H at 0.98 Å (106° apart), 1 Ni at 2.06 Å and 1 K at 2.86 Å", "H1 and H2": "1 O at 0.97 to 0.98 Å, facing 1 F at 1.76 Å (O–H···F 161 to 163°)", "H3, H4, H5 and H6": "1 O at 0.98 Å, facing 1 F at 1.63 to 1.73 Å (O–H···F 162 to 173°)", "F1": "2 Zr at 2.15 and 2.17 Å (114° apart)", "F2, F3, F4 and F5": "1 H at 1.63 to 1.76 Å (bonded to another atom), 1 Zr at 2.02 to 2.09 Å and 1 K at 2.64 to 2.76 Å", "F6": "1 Zr at 1.98 Å and 2 K at 2.72 and 3.19 Å"}, "shortest_distances_of_other_pairs_Å": {"Zr–Zr": 3.62, "K–Zr": 4.0}, "lowest_mixture_of_other_formulas": [{"formula": "KZrF5", "space_group": "P-1", "share_of_atoms": 0.4, "formation_energy_eV_per_atom": -3.859, "structure_is_from": "the Materials Project"}, {"formula": "H2O", "space_group": "Cmc2_1", "share_of_atoms": 0.343, "formation_energy_eV_per_atom": -1.094, "structure_is_from": "the Materials Project"}, {"formula": "NiF2·2H2O", "space_group": "C2/m", "share_of_atoms": 0.257, "formation_energy_eV_per_atom": -1.505, "structure_is_from": "OQMD"}], "energy_above_that_mixture_meV_per_atom": -11}, "measured": ["Measured at an unlisted temperature: a = 6.609 Å, b = 10.040 Å, c = 12.905 Å and β = 114.73° (Oudahmane et al., Acta Crystallographica E, 2010; COD 2228906). The relaxed volume is 1.2% smaller. In the measured cell, the relaxed fractional coordinates put every atom but H within 0.13 Å of its measured place, and every H within 0.22 Å. A measured place of H is often rough, above all where it was found with X-rays, which hardly see H and put it too near the atom that it is bonded to.", "Measured: volume 11.11 Å³/atom (296 K, diffraction)."], "notes_on_the_results": {"notes": ["DFT reaches this structure both by itself and after a learned potential has taken the relaxation's first steps. No distortion of lower symmetry was looked for, except any that an order of spins or orbitals brings, so the crystal may be unstable against one.", "The lowest orders that were compared lie within 1 meV per magnetic atom of each other, so in this method the crystal would order only below about 10 K, if at all, unless other pairs of spins couple more strongly.", "Through its 6 O, Ni shares no corner. Through its 7 F, Zr shares an edge with 1 Zr. That count leaves out K.", "The formation energy is relative to bcc K, Ni's fitted energy, ω-Zr (not its usual form), O₂'s fitted energy, H₂ molecules and F₂'s fitted energy.", "The relaxed crystal is itself among the listed phases, one from the Materials Project, and the Materials Project or the COD lists a sample in its space group.", "The magnetic order is undecided, since the lowest states are too close to rank with confidence.", "Occupations of the d shells' natural orbitals, out of 1 for each spin, with U = 2.4 eV on Ni: Ni, majority 1.00 × 5 and minority 1.00 × 3, 0.13, 0.12.", "The band gap runs from the top of the valence bands at Γ in the majority spin to the bottom of the conduction bands at the zone-boundary point k = (0.5, 0, 0) in the other. The least direct gap within one spin lies at the zone-boundary point k = (0.5, 0, 0). Here k is in the reciprocal axes of the conventional cell."]}, "run_times": {"relaxation_and_ground_state": ["The learned potential PET-OMat, first guess at the structure, which DFT may not use (70 atoms): 34 s on 4 vCPUs (AMD EPYC).", "r²SCAN+U single point, 13 runs: from 10 s (70 atoms, 12 k-points, light settings) to 68 s (70 atoms, 60 k-points, spin-polarised) on 16 vCPUs (AMD EPYC), summing to 5.3 min.", "r²SCAN+U relaxation, 2 runs (70 atoms, spin-polarised, 7 steps): 41 s (12 k-points) and 48 s (16 k-points) on 16 vCPUs (AMD EPYC).", "r²SCAN+U single point with band energies, 2 runs (70 atoms, 60 k-points, spin-polarised): 82 s (bands at 21 k-points) and 1.7 min (bands at 58 k-points) on 16 vCPUs (AMD EPYC).", "Together these used 2.7 vCPU-hours."]}}